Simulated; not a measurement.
{"formula": "In4Se3", "space_group": "Pnnm", "property": "barrier to an ion's migration", "of": {"ion": "Se", "charge": -2, "mechanism": "vacancy", "path": "the easiest"}, "method": {"name": "r²SCAN+rVV10 in a supercell, on paths from nudged elastic bands in the learned potential PET-MAD", "program": "The DFT code, with UPET 0.3.1 and ASE 3.30 for the paths", "known_error": "For doubly charged ions in crystals without moments we have compared only four barriers with measurements, which plain r²SCAN missed by 0.1 to 0.3 eV, three of them too low."}, "caution": "The crystal's structure or ground state is in some doubt; see the notes after the results.", "structure": {"cell": {"a": 12.369, "b": 15.302, "c": 4.099}, "sites": [["In", "4g", 0.0251, 0.1865, 0], ["In", "4g", 0.1048, 0.4253, 0], ["In", "4g", 0.1434, 0.0327, 0], ["In", "4g", 0.1607, 0.7099, 0], ["Se", "4g", 0.3432, 0.4241, 0], ["Se", "4g", 0.3484, 0.0957, 0], ["Se", "4g", 0.3609, 0.7704, 0]], "relaxed_in": "r²SCAN+rVV10", "starting_structure": "a calculated one from the Materials Project"}, "values": {"barrier_eV": null}, "ground_state": {"method": "r²SCAN+rVV10", "program": "dft", "energy_above_hull_meV_per_atom": 9, "magnetic_order": "none"}, "notes_on_the_results": {"notes": ["No barrier is given, since with the charge of Se as a simple ion, the vacancy's supercell has no gap left, so either that isn't its charge or the supercell is too small.", "The search ran in the learned potential PET-MAD, in a supercell of 84 atoms that repeats every 12.3 Å, with the crystal's lattice held. The vacancy is made by removing Se²⁻, against a uniform background charge.", "As the potential relaxes it in this supercell, without DFT, the vacancy is lowest at Se1. It is 0.08 eV higher at Se2 and 0.08 eV higher at Se3. In r²SCAN+rVV10, Se1 is the lowest, and Se3 is 0.14 eV higher and Se2 is 0.24 eV higher.", "Energies are counted from the vacancy's lowest form, and the potential's values, in the same supercell, are in brackets. Those values and all of the potential's other figures below come from structures that the potential relaxed and DFT didn't. The vacancy's hop calculated in r²SCAN+rVV10 is one from Se1 to Se2, of 4.09 Å, with its saddle at 0.83 eV (1.45).", "The potential's own energies, on structures that it relaxed and DFT didn't, give 1.45 eV in this supercell. Taken as they stand, DFT's give a path along c at 0.83 eV. That figure fails a check, so it may be far off, and doesn't count as a value.", "In the supercell the potential has 1.45 eV for the saddle that limits its own easiest path, and on the same structures, with no atom moved, a second potential, PET-OMat, has 1.33 eV.", "The remaining notes are on the crystal's structure and ground state.", "In r²SCAN+rVV10, a gap as narrow as this crystal's is often half the real one, or less."]}, "run_times": {"this_property": ["The learned potential PET-MAD, relaxations and nudged elastic bands for a vacancy's hops, then single points of the smaller cell in PET-OMat (83 atoms, at least 8 paths, minima and saddles relaxed again with 167 atoms): 20 min on 16 vCPUs (Intel Xeon).", "The learned potential PET-MAD, finite-difference Hessian to precondition DFT's steps, 4 runs (83 atoms): 68 to 83 s each on 4 vCPUs (AMD EPYC), summing to 5.2 min.", "r²SCAN+rVV10 single point, 11 runs (83 atoms, 2 k-points, charged cell): 15 to 23 s each on 16 vCPUs (AMD EPYC), summing to 3.4 min.", "Together these used 6.6 vCPU-hours."]}}